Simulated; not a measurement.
{"formula": "Li2AgUCl8", "space_group": "P-1", "property": "refractive index and optical absorption", "method": {"name": "r²SCAN+U by independent particles, moved to HSE06's gap, without excitons, local fields, phonons or spin–orbit coupling", "program": "dft", "known_error": "We have no test on magnets, and in our tests on 54 other crystals with direct gaps over 1.2 eV, it missed the refractive index measured below the gap by 3% on average."}, "notes": ["Spin–orbit coupling, which is left out, splits a partly filled f shell, and may change the gap and this spectrum markedly.", "The onsets share the error of HSE06's gap. We have no test on such magnets, and in our tests on four magnetic dioxides of actinides HSE06 missed the measured gap by 0.3 eV on average.", "Coordinates of k are in the reciprocal axes of the conventional cell.", "The remaining notes are on the crystal's structure and ground state.", "The ground state's moments on uranium are the spins alone, without the orbital moments that spin–orbit coupling brings. The real moments on uranium, and their order, may be quite different, or they may vanish.", "In our tests on UO₂, CeO₂ and CeF₃, the gap in r²SCAN+U was about 1 to 3 eV too narrow (against the measured gaps in Chen and Kaltsoyannis, J. Phys. Chem. C 126, 11426, 2022; Lukens et al., Chemical Science, 2023; and Itoh et al., Journal of Luminescence, 2009).", "With spin–orbit coupling a gap in r²SCAN+U is usually too narrow, so it needn't be nearer the real one than the gap without.", "r²SCAN+U can choose the wrong magnetic order, or give one to a crystal that really has none."], "caution": "The crystal's structure or ground state is in some doubt; see the notes after the results.", "structure": {"cell": {"a": 6.388, "b": 6.735, "c": 8.694, "alpha": 70.02, "beta": 86.6, "gamma": 71.88}, "sites": [["Li", "2i", 0.4396, 0.3639, 0.1661], ["Ag", "1a", 0, 0, 0], ["U", "1b", 0, 0, 0.5], ["Cl", "2i", 0.0868, 0.223, 0.6515], ["Cl", "2i", 0.1043, 0.248, 0.2272], ["Cl", "2i", 0.3762, 0.7458, 0.045], ["Cl", "2i", 0.3957, 0.7432, 0.5584]], "relaxed_in": "r²SCAN+U (U = 1 eV on uranium)", "starting_structure": "a calculated one from the Alexandria database"}, "values": {"refractive_index_at_long_wavelengths": 1.79, "electronic_permittivity": 3.22, "refractive_index_at_589_nm": 1.95, "refractive_index_at_589_nm_by_polarisation": {"at 35° from b": 1.81, "at 45° from a": 1.85, "at 4° from c": 2.17}, "birefringence_at_long_wavelengths": 0.113, "birefringence_at_589_nm": 0.363, "abbe_number": null, "onset_of_direct_absorption_at_1_per_μm_eV": 2.2, "onset_above_band_gap_eV": 0.07, "onset_of_direct_absorption_at_10_per_μm_eV": 2.28, "direct_absorption_at_589_nm_per_μm": 0, "efficiency_of_an_ideal_solar_cell_0.5_μm_thick_by_direct_absorption_percent": 14.7}, "ground_state": {"method": "r²SCAN+U", "program": "dft", "energy_above_hull_meV_per_atom": 45, "magnetic_order": "ferromagnetic", "kind_of_order_is_decided_in_this_method": false}, "notes_on_the_results": {"notes": ["Every transition is moved up by 1.17 eV, which makes the least direct gap 2.19 eV, as in HSE06. The band gap in HSE06 is 2.14 eV, and without phonons nothing is absorbed between the two.", "The transition across r²SCAN+U's least direct gap, at the zone-boundary point k = (0, 0, 0.5), is forbidden or nearly so: its Kane energy 2|p|²/m is under 0.01 eV. No transition at that point up to 3.0 eV higher has a mean Kane energy of 1 eV. But absorption is strong just above that gap, so the transition across the least direct gap doesn't describe the edge.", "The polarisations' onsets lie close together: their spread, from where one reaches 1 per μm to where all do, is 0.05 eV.", "Up to 9 eV, the mean ε₂, smoothed by 0.1 eV, has 7 peaks, of which the lowest in energy and the most prominent are 0.80 at 2.3 eV, 3.1 at 6.4 eV, 2.0 at 7.2 eV and 3.4 at 8.3 eV.", "The mean index doesn't rise from 656 nm to 486, where it is 1.88 and 1.79, so it has no Abbe number.", "Sunlight (AM1.5G) offers 11.8 mA/cm² above the band gap of 2.14 eV, of which a film 500 nm thick on a mirror, with no reflection at its front, absorbs 8.7. With only the radiative loss of a perfect absorber with that gap, a film's efficiency would be 14.7%. That is as uncertain as the absorption near the edge.", "The shift exceeds the gap that it corrects, so the strength of the absorption near the edge is uncertain. Where that absorption is strong, the index is uncertain too, even at long wavelengths. In a magnet one shift for all transitions is crude, and those within an ion's own shell, which colour many such crystals, are missing. With uranium, spin–orbit coupling could lower the edge by anything from almost nothing to about 1.2 eV, and no value from this spectrum is corrected for that. If p, d or f levels of uranium form a band edge, spin–orbit coupling mixes them, which can brighten a weak or forbidden transition, though not one that parity forbids. r²SCAN+U misplaces the f levels of uranium, so the transitions from or to them are unreliable.", "The remaining notes are on the crystal's structure and ground state.", "The magnetic order is undecided, since the lowest states are too close to rank with confidence."]}, "run_times": {"this_property": ["HSE06 single point with band energies, 2 runs (12 atoms, 24 k-points, bands at 4 k-points, spin-polarised): 3.7 to 4.6 min each on 16 vCPUs (Intel Xeon).", "PBEsol+U single point, 2 runs (12 atoms, 12 k-points, spin-polarised): 22 to 26 s each on 4 vCPUs (Intel Xeon).", "PBEsol+U search for the lowest filling of the orbitals (12 atoms, 12 k-points, spin-polarised, light settings): 2.4 min on 4 vCPUs (Intel Xeon).", "r²SCAN+U single point with independent-particle optics, 2 runs (12 atoms, 144 k-points, spin-polarised): 1.9 min (1 k-point for the optics, 31 empty bands) and 13 min (72 empty bands, k·p interpolation between the k-points) on 16 vCPUs (Intel Xeon).", "Together these used 6.4 vCPU-hours."]}}